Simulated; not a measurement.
{"formula": "MoPdPt6", "space_group": "P4/mmm", "property": "orbital make-up of the electronic states", "method": {"name": "r²SCAN, with Löwdin's projections of the states", "program": "our DFT code", "known_error": "In our tests on 61 crystals, our DFT code and VASP agreed within 0.05 eV on a centre and 1 point on a share nine times in ten, but another choice of orbitals often changes a share by 10 to 60% of itself, and typically moves a centre by 0.1 eV, or by 0.3 for an early metal's d and 0.7 for a metal's p."}, "notes": ["Our DFT code projects the states on free atoms' orbitals, made orthogonal by Löwdin's method, and our own script averages over energy, so counts and shares are approximate.", "A shell's centre is the mean energy of the middle 80% of its filled states, over all its element's atoms, and its marks are the means around their 10% and 90% points. Its count includes its share of the bonds, so a formally empty shell has one too.", "Energies are from the Fermi level, and states are counted down to −12 eV, or −17 for Mo 4d. A shell may have gaps between its marks, so its centre is a mean and needn't be a level. Weight in a distant band can pull a mark far out, and the centre too.", "Densities of states are of both spins, and are converged to about 5%, except beside narrow peaks and in dips. Those at the Fermi level are averaged over about 0.1 eV, so beside a steep edge they take in its tail.", "The rest of the states lies in shells that aren't named, such as most elements' outer s, or in no orbital, as between the atoms. Most metals' empty p shells aren't projected on, so their neighbours' counts and shares take in part of that weight.", "These states are calculated without spin–orbit coupling, which would split Pt 5d."], "structure": {"cell": {"a": 3.932, "c": 7.851}, "sites": [["Mo", "1a", 0, 0, 0], ["Pd", "1b", 0, 0, 0.5], ["Pt", "1c", 0.5, 0.5, 0], ["Pt", "1d", 0.5, 0.5, 0.5], ["Pt", "4i", 0, 0.5, 0.2424]], "relaxed_in": "r²SCAN", "starting_structure": "a calculated one from the Alexandria database"}, "values": {"filled_shells": {"Mo 4d": {"electrons_per_atom": 5.0, "centre_eV": -3.67, "lower_mark_eV": -6.7, "upper_mark_eV": -0.6}, "Pd 4d": {"electrons_per_atom": 9.3, "centre_eV": -2.62, "lower_mark_eV": -5.3, "upper_mark_eV": -0.7}, "Pt 5d": {"electrons_per_atom": 8.9, "centre_eV": -3.7, "lower_mark_eV": -6.3, "upper_mark_eV": -0.9}}, "states_at_the_fermi_level_per_eV_per_atom": 0.87, "mean_states_per_eV_per_atom_in_ranges_from_the_fermi_level": {"−1.5 to 0 eV": 1.09, "−0.3 to 0 eV": 1.06, "0 to 0.3 eV": 0.92, "0 to 1.5 eV": 0.8}, "shares_at_the_fermi_level_percent": {"Pt 5d": 69, "Mo 4d": 15, "Pd 4d": 10, "the rest": 6}, "states_at_the_fermi_level_per_eV_per_atom_of_its_element": {"Mo 4d": 1.06, "Pd 4d": 0.7, "Pt 5d": 0.8}}, "ground_state": {"method": "r²SCAN", "program": "our DFT code", "energy_above_hull_meV_per_atom": 0, "magnetic_order": "none"}, "notes_on_the_results": {"notes": ["Within 1.5 eV of the Fermi level the density of states, per eV and atom and averaged over about 0.1 eV, is highest (1.22) at −1.05 eV. Within 1.5 eV of the Fermi level it is lowest (0.51) at the upper end of that range."]}, "run_times": {"this_property": ["Our DFT code, r²SCAN single point with density of states (8 atoms, 405 k-points, 2,601-point k-mesh for the density of states): 15 s on 16 vCPUs (Intel Xeon)."]}}